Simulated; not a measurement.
{"formula": "Ag2SbTe2Se", "space_group": "Cmc2_1", "property": "electric field gradients and quadrupole couplings", "method": {"name": "r²SCAN+rVV10", "program": "dft", "known_error": "In our tests on 74 crystals, 83 quadrupole couplings of various elements lay typically 10% from the measured ones, and within 25% four times in five, though small ones can be far off."}, "notes": ["The gradients are for atoms at rest. Vzz is the tensor's principal value of largest size. A coupling is the size of eQVzz/h, for the isotope's tabulated quadrupole moment Q (Stone, IAEA, INDC(NDS)-0833, 2021).", "Spin–orbit coupling is left out, which can move the gradients at and beside Sb and Te. In our tests it moved some heavy elements' by next to nothing, and Bi's in Bi₂Se₃ by over half."], "caution": "Some of these results are doubtful; see the notes after them.", "structure": {"cell": {"a": 12.175, "b": 7.247, "c": 7.968}, "sites": [["Ag", "8b", 0.163, 0.2448, 0], ["Sb", "4a", 0, 0.2433, 0.5215], ["Te", "8b", 0.1691, 0.0964, 0.3161], ["Se", "4a", 0, 0.4376, 0.8851]], "relaxed_in": "r²SCAN+rVV10", "starting_structure": "a calculated one from the Alexandria database"}, "values": {"sites": {"Ag": {"Vzz_1e21_V_per_m2": 5.38, "asymmetry": 0.7}, "Sb": {"Vzz_1e21_V_per_m2": -15.6, "asymmetry": 0.06, "Vzz_axis": "at 42° to its shortest bond (to Se)", "isotope": "121Sb", "quadrupole_coupling_size_MHz": 205, "highest_NQR_line_MHz": 61.4}, "Te": {"Vzz_1e21_V_per_m2": 25.8, "asymmetry": 0.08}, "Se": {"Vzz_1e21_V_per_m2": 23.5, "asymmetry": 0.52}}}, "ground_state": {"method": "r²SCAN+rVV10", "program": "dft", "energy_above_hull_meV_per_atom": 115, "magnetic_order": "none"}, "notes_on_the_results": {"notes": ["Among the atoms of Sb, Vzz lies along 2 different directions.", "By Löwdin's projections, Sb's p orbital along the axis of Vzz holds 1.02 electrons, and the two across it 0.86 each on average. These counts move charge from anions to cations, so they compare only between sites with like neighbours, and to about 0.03 electron. In our tests an imbalance of under 0.2 electron followed the gradient poorly.", "At Ag, Te and Se, a coarser mesh of k-points may change the gradient by up to a quarter, or by 0.04 × 10²¹ V/m² where it is small.", "The remaining notes are on the crystal's structure and ground state.", "The crystal's relaxation moved far from the starting structure."]}, "run_times": {"this_property": ["r²SCAN+rVV10 single point with electric field gradients, 2 runs (12 atoms): 21 s (240 k-points) and 33 s (576 k-points) on 16 vCPUs (AMD EPYC).", "r²SCAN+rVV10 single point (12 atoms, 240 k-points): 31 s on 16 vCPUs (AMD EPYC).", "Together these used 23 vCPU-minutes."]}}